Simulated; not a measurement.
{"formula": "C14H28MnN6O4S2", "space_group": "P-1", "property": "band gap", "method": {"name": "HSE06, without phonons or spin–orbit coupling", "program": "dft"}, "notes": ["The least direct gap is taken within one spin.", "HSE06's band edges were sought on its k-mesh, at points where the ground state's bands lie at or near their edges, and where its own levels pointed to a narrower gap. So a place that symmetry doesn't fix is usually taken from those bands, and is only rough.", "Excitations within a partly filled d shell can absorb light far below this gap.", "Coordinates of k are in the reciprocal axes of the conventional cell.", "The remaining notes are on the crystal's structure and ground state.", "r²SCAN+rVV10 can choose the wrong magnetic order, or give one to a crystal that really has none."], "caution": "The crystal's structure or ground state is in some doubt; see the notes after the results.", "structure": {"cell": {"a": 6.981, "b": 9.315, "c": 9.637, "alpha": 80.36, "beta": 66.6, "gamma": 63.79}, "sites": [["N", "2i", 0.2314, 0.8562, 0.379], ["N", "2i", 0.2532, 0.3719, 0.8924], ["N", "2i", 0.2953, 0.8478, 0.8227], ["H", "2i", 0.0425, 0.4447, 0.7657], ["H", "2i", 0.0638, 0.7145, 0.5134], ["H", "2i", 0.0476, 0.7987, 0.2946], ["H", "2i", 0.1161, 0.5936, 0.7981], ["H", "2i", 0.3212, 0.438, 0.6648], ["H", "2i", 0.3377, 0.6652, 0.5195], ["H", "2i", 0.2783, 0.1816, 0.0358], ["H", "2i", 0.1, 0.8381, 0.6146], ["H", "2i", 0.2878, 0.0222, 0.4616], ["H", "2i", 0.2753, 0.5383, -0.0008], ["H", "2i", 0.5289, 0.4289, 0.8492], ["H", "2i", 0.5376, 0.8507, 0.3734], ["H", "2i", 0.4008, 1.0015, 0.2615], ["H", "2i", 0.5539, 0.6669, -0.0249], ["Mn", "1a", 0, 0, 0], ["C", "2i", 0.1542, 0.8649, 0.2705], ["C", "2i", 0.178, 0.4672, 0.7734], ["C", "2i", 0.1796, 0.7629, 0.5141], ["C", "2i", 0.2077, 0.2454, 0.9485], ["C", "2i", 0.373, 0.9375, 0.3676], ["C", "2i", 0.3835, 0.4203, 0.9454], ["C", "2i", 0.4649, 0.7556, 0.7365], ["O", "2i", 0.0944, 0.2003, 0.9077], ["O", "2i", 0.1956, 0.9403, 0.1508], ["S", "2i", 0.3012, 0.3729, 0.3805]], "relaxed_in": "r²SCAN+rVV10", "starting_structure": "a measured one from the Crystallography Open Database"}, "values": {"band_gap_eV": 4.81, "gap_type": "between opposite spins", "valence_top_at": "zone-boundary point k = (0.5, 0, 0)", "conduction_bottom_at": "near k = (0.22, 0.19, 0.12)", "least_direct_gap_eV": 4.85, "least_direct_gap_at": "zone-boundary point k = (0.5, 0.5, 0.5)"}, "ground_state": {"method": "r²SCAN+rVV10", "program": "dft", "energy_above_hull_meV_per_atom": 161, "band_gap_eV": 2.91, "magnetic_order": "ferromagnetic", "kind_of_order_is_decided_in_this_method": false}, "notes_on_the_results": {"notes": ["The valence top is in the majority spin, and the conduction bottom in the other.", "The remaining notes are on the crystal's structure and ground state.", "Its volume ends 11% smaller than in the measured structure from which it began. The calculation leaves out thermal and zero-point expansion.", "The magnetic order is undecided, since the lowest states are too close to rank with confidence.", "The gap depends on the order: in r²SCAN+rVV10 and on the same k-points, another state, with opposed spins and no net moment, has a gap that is 0.06 eV wider."], "on_the_method": {"known_error": "We have no test on such salts of divalent manganese, and in our tests on ten ionic halides without moments, to which it gave 4 to 6 eV, HSE06 was 1.1 to 2.6 eV narrower than the measured band gap."}}, "run_times": {"this_property": ["HSE06 single point with band energies (55 atoms, 18 k-points, bands at 8 k-points, spin-polarised): 66 s on 32 vCPUs (Intel Xeon)."]}}